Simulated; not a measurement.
{"formula": "C18H16MnN5O4", "space_group": "P-1", "property": "lattice thermal conductivity", "of": {"temperature_K": 600}, "method": {"name": "the phonons' Boltzmann equation with three-phonon, four-phonon and isotope scattering but none by spins, and wave-like tunnelling between branches, on forces from r²SCAN+rVV10", "program": "The DFT code, phono3py 4.13 and FourPhonon 1.3, with our own scripts for the force constants", "known_error": "In our tests near 300 K, some in PBEsol, crystals that were too anharmonic for this method or had imaginary modes came out at 0.3 to 4 times the measured value."}, "notes": ["The forces are those of the antiferromagnetic state that was calculated, at 0 K. Heat that the spins carry is left out, and so is their scattering of phonons. That scattering would lower the lattice's part, above all where the spins are disordered. In our test at 300 K, MnF₂, MnO and MnTe, and NiO and Fe₂O₃ with a U, came out at 0.7 to 1.4 times their measured conductivities, but Cr₂O₃ at 3.4 times.", "An element's sites are numbered in the order in which the structure lists them.", "Wavevectors q are in the reciprocal axes of the conventional cell.", "The remaining notes are on the crystal's structure and ground state.", "r²SCAN makes azides too stable beside N₂. So an azide can seem stable though the real one would release energy by giving off N₂.", "Without a U, the gap in r²SCAN+rVV10 of a compound with moments on an open d shell can be several times too narrow.", "r²SCAN+rVV10 can choose the wrong magnetic order, or give one to a crystal that really has none."], "caution": "Some of these results are doubtful; see the notes after them.", "values": {"conductivity_W_per_m_K": null}, "structure": {"cell": {"a": 6.226, "b": 6.582, "c": 11.727, "alpha": 79.23, "beta": 82.77, "gamma": 60.38}, "sites": [["Mn", "1a", 0, 0, 0], ["C", "2i", 0.018, 0.9569, 0.7533], ["C", "2i", 0.1428, 0.0946, 0.7168], ["C", "2i", 0.1814, 0.158, 0.5979], ["C", "2i", 0.1542, 0.2525, 0.1407], ["C", "2i", 0.1719, 0.2484, 0.2702], ["C", "2i", 0.2376, 0.1567, 0.801], ["C", "2i", 0.3122, 0.2789, 0.5611], ["C", "2i", 0.3731, 0.2776, 0.761], ["C", "2i", 0.4093, 0.3366, 0.6436], ["O", "2i", 0.0394, 0.1233, 0.3283], ["O", "2i", 0.2124, 0.1025, 0.9133], ["N", "1e", 0.5, 0.5, 0], ["N", "2i", 0.0421, 0.1018, 0.1408], ["N", "2i", 0.3266, 0.6272, 0.0529], ["H", "2i", 0.0358, 0.4293, 0.0964], ["H", "2i", 0.1077, 0.1093, 0.5351], ["H", "2i", 0.0795, 0.4223, 0.2972], ["H", "2i", 0.3409, 0.3257, 0.4692], ["H", "2i", 0.3333, 0.1805, 0.0942], ["H", "2i", 0.36, 0.1476, 0.3002], ["H", "2i", 0.4513, 0.319, 0.8252], ["H", "2i", 0.5155, 0.4285, 0.6155]], "relaxed_in": "r²SCAN+rVV10", "starting_structure": "a measured one from the Crystallography Open Database"}, "ground_state": {"method": "r²SCAN+rVV10", "program": "dft", "energy_above_hull_meV_per_atom": 254, "magnetic_order": "antiferromagnetic"}, "notes_on_the_results": {"notes": ["The conductivity isn't settled, since the calculation gives its phonons a mean width of 20.1% of their frequencies, counting none as over 100%, which is too wide for the method, whose limit is 8%. That width may be the method's error, since the crystal has stiff bonds, with phonons up to 3198 cm⁻¹, and where such bonds swing, as in a molecular ion, this method can overstate four-phonon scattering. Without four-phonon scattering, whose calculated rates are unsure once they are so high, the mean width would be 3.4%. The fitted force constants give no imaginary phonon.", "Much of the heat would pass by tunnelling between modes, which this method overestimates in a crystal of weakly bound layers, chains or molecules. The solution itself came to 2.14 W/(m K), as a mean over directions. That and the figures below may be far off, and count as no values. In our tests, crystals that were too anharmonic mostly came out at 0.4 to 0.9 times their measured conductivities, but CuI at 4 times. The force constants were fitted to the forces in 70 randomly displaced supercells, with Born charges found by perturbation theory with PBEsol+U, on the crystal as relaxed in that, with a U of 3.9 eV on Mn.", "By direction, the solution came to 2.24 W/(m K) along a, 1.99 along b and 2.27 along c, and its principal values are 1.91, 2.23 and 2.30. The lowest lies 8° from the normal to a and c. The lowest isn't settled, since much of it is tunnelling between modes, which this method overestimates across weakly bound layers or chains. The middle principal value, 2.23, may be too high, since 92% of it is tunnelling between modes, which this method overestimates across weakly bound chains or molecules.", "The heat capacity is 2.78 MJ/(m³ K). In displacements as large as classical thermal motion's, the cubic forces are 17% of the harmonic ones. The strongest bonds set that figure, which says little of a loosely held atom. Over all the modes, most of which carry little heat, the phonons' widths are on average 20.1% of their frequencies, and would be 3.4% without four-phonon scattering. Four-phonon collisions make 46% of the scattering of those that carry the heat.", "Half of the heat is carried by phonons below 41 cm⁻¹, and nine tenths below 115, in a spectrum that reaches 3198 and whose widest gap runs from 2120 to 3064. Half is carried by free paths of over 2.6 nm, in modes that hold 0.58% of the heat capacity. Half is carried by phonons that are faster than 2.2 km/s, and half by those that live longer than 0.98 ps. These medians follow whichever modes still carry the heat, so more scattering can raise them.", "By frequency, in steps of 20 cm⁻¹ from zero, the shares of the heat are 16, 31, 31, 6, 4, 3, 1, 2, 1 and 1%, with 5% above 200. By branch, counted from the lowest at each wavevector, the first 6 carry 26, 31, 16, 7, 2 and 3%, and the other 126 together 16%.", "These are the 8 modes with the largest shares of the heat on this mesh of 105 wavevectors, each with its number of equivalent wavevectors, its frequency, speed and lifetime, and their joint share: branch 2 at q = (1/7, −2/35, 0), ×2, 19 cm⁻¹, 2.3 km/s, 3.8 ps, 4.7%; branch 3 at q = (0, 1/5, 0), ×2, 45 cm⁻¹, 3.5 km/s, 1.6 ps, 4.2%; branch 2 at q = (0, 0, 1/3), ×2, 25 cm⁻¹, 2.8 km/s, 2.2 ps, 3.8%; branch 2 at q = (1/7, 1/7, 1/3), ×2, 25 cm⁻¹, 2.4 km/s, 3.1 ps, 3.6%; branch 4 at q = (0, 0, 1/3), ×2, 41 cm⁻¹, 3.2 km/s, 1.4 ps, 3.2%; branch 3 at q = (1/7, −2/35, 0), ×2, 45 cm⁻¹, 3.8 km/s, 0.73 ps, 2.4%; branch 1 at q = (1/7, −2/35, 0), ×2, 15 cm⁻¹, 1.7 km/s, 3.4 ps, 2.4%; branch 1 at q = (1/7, 1/7, 0), ×2, 12 cm⁻¹, 1.7 km/s, 4.8 ps, 2.4%. The modes nearest Γ also stand for the longer waves that the mesh misses, so their shares, and those of the lowest frequencies, depend on the mesh. The four-phonon rates are sampled at random, so the lifetime and share of a mode that is scattered mostly that way can be far off.", "It would be 11% higher without four-phonon scattering, 2% higher with one isotope of each element, and the same by relaxation times, which treat every collision as resisting the flow. Tunnelling between modes gives 92% of it, or 2.0 W/(m K), which is left out of the shares of the heat above. In grains of 100 nm, whose walls scatter every phonon, it is 2.14 W/(m K), or 100% as much. That includes 2.0 W/(m K) of tunnelling, which was calculated again with the walls' scattering added to the modes' widths. Of the heat in those grains, tunnelling aside, half is carried below 41 cm⁻¹ and nine tenths below 118, and the lowest three branches carry 72%. Tunnelling isn't calculated again for the mean values without four-phonon scattering and with one isotope of each element, but is held at 2.0 W/(m K).", "By the fitted force constants, the lowest optical mode at Γ is 49 cm⁻¹, with 41% of its kinetic energy on C (18% on C7 and 14% on C3), 23% on Mn, 17% on O and 12% on N; and the lowest mode of the waves that double the cell, at q = (0, 0, 1/2), is 19 cm⁻¹, with 36% of its kinetic energy on C, 23% on N, 21% on Mn and 17% on O (12% on O2). Under 40 cm⁻¹ the fit can be off by tens of cm⁻¹, and can hide a weak instability. A mode can be low because its atoms are heavy, so these shares needn't show which atom is held most loosely.", "At 600 K its phonons are strongly damped. Heat then also shifts their frequencies, which is left out, and can change the value by a third or more. The widths and the four-phonon share may be too high, and the conductivity too low, since the crystal has stiff bonds, with phonons up to 3198 cm⁻¹, and where such bonds swing, as in a molecular ion, this method can overstate four-phonon scattering. Hydrogen's zero-point motion is large, and its effect on the force constants is left out. In our test, r²SCAN gave LiH 1.5 times its measured conductivity, and NaH 3 times a pressed pellet's.", "In its harmonic spectrum, by frozen waves, a mode at Γ or on the zone's boundary is too soft, beside the calculation's noise, to be sure of its frequency or that it's real.", "The remaining notes are on the crystal's structure and ground state.", "Its volume ends 6% smaller than in the measured structure from which it began. The calculation leaves out thermal and zero-point expansion."]}, "run_times": {"this_property": ["Drawing of randomly displaced supercells: 37 s on 4 vCPUs (AMD EPYC).", "r²SCAN+rVV10 single point, 74 runs (spin-polarised): from 31 s (264 atoms, 3 k-points) to 7.2 min (440 atoms, 4 k-points) on 16 vCPUs, summing to 1.8 h.", "PBEsol+U single point, 2 runs (88 atoms, 12 k-points, spin-polarised): 13 to 14 s each on 16 vCPUs (AMD EPYC).", "PBEsol+U search for the lowest filling of the orbitals (88 atoms, 6 k-points, spin-polarised, light settings): 17 s on 16 vCPUs (AMD EPYC).", "PBEsol+U relaxation, 2 runs (88 atoms, spin-polarised): 35 s (54 k-points, 2 steps) and 82 s (12 k-points, 17 steps) on 16 vCPUs (AMD EPYC).", "PBEsol+U single point with band energies, 2 runs (88 atoms, 54 k-points, spin-polarised): 78 s (bands at 83 k-points) and 2.5 min (bands at 45 k-points) on 16 vCPUs.", "PBEsol+U DFPT permittivity and Born charges with their ground state (88 atoms, 20 k-points, further k-points of its own for the field's response, spin-polarised): 2.2 min on 16 vCPUs (AMD EPYC).", "phono3py and FourPhonon, phonon Boltzmann transport with three-phonon scattering and randomly sampled four-phonon processes, after a fit of force constants to given forces (44 atoms, 105 three-phonon q-points): 74 min on 16 vCPUs (Intel Xeon).", "Together these used 52 vCPU-hours."]}}